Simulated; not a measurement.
{"formula": "InCrO3", "space_group": "Pnma", "property": "shifts of the vibrations at Γ with pressure", "method": {"name": "harmonic modes at Γ, from force constants by displacements in r²SCAN+U, in cells with 2% less and more volume, with the shape and atoms relaxed, in the same magnetic order", "program": "The DFT code, with our own scripts for the modes and their slopes", "known_error": "We haven't tested a magnet's slopes against measurement, but in 14 insulators without moments, half of 62 measured slopes, all under 10 cm⁻¹ per GPa, were met within 0.4."}, "notes": ["A Grüneisen parameter is −d ln ν/d ln V, and a slope is that times the frequency over the bulk modulus, both at zero pressure and 0 K.", "In our tests, two codes' Grüneisen parameters differed by up to 0.15 for lines above 170 cm⁻¹, and mostly by up to 0.4 for those from 90 to 150, and none under 90 was compared. For a line near 90 cm⁻¹ that pressure softens fast, they were −5.9 and −4.4.", "Polar modes are taken at their transverse frequencies.", "The remaining notes are on the crystal's structure and ground state.", "In our tests on oxides, the gap in r²SCAN with a U missed measured ones by 0.5 eV on average, and was about as often too wide as too narrow.", "r²SCAN+U can choose the wrong magnetic order, or give one to a crystal that really has none."], "caution": "Some of these results are doubtful; see the notes after them.", "structure": {"cell": {"a": 5.37, "b": 7.573, "c": 5.172}, "sites": [["In", "4c", 0.0612, 0.25, 0.4794], ["Cr", "4a", 0, 0, 0], ["O", "4c", 0.4415, 0.25, 0.6255], ["O", "8d", 0.1955, 0.5666, 0.6919]], "relaxed_in": "r²SCAN+U (U = 1 eV on Cr)", "starting_structure": "a calculated one from the Materials Project"}, "values": {"highest_mode_slope_cm-1_per_GPa": 4.0, "highest_mode_gruneisen_parameter": 1.22, "least_gruneisen_parameter_of_modes_from_50_cm-1": -0.6, "modes": [{"frequency_cm-1": 73, "symmetry": "B2u", "allowed_in": "infrared", "gruneisen_parameter": 6.8, "slope_cm-1_per_GPa": 2.4, "kinetic_energy_and_motion": "O 64%, In 20%, Cr 17%"}, {"frequency_cm-1": 88, "symmetry": "Au", "allowed_in": "neither Raman nor infrared", "gruneisen_parameter": -0.6, "slope_cm-1_per_GPa": -0.3, "kinetic_energy_and_motion": "In 76%, O 16%"}, {"frequency_cm-1": 106, "symmetry": "B3g", "allowed_in": "Raman", "gruneisen_parameter": 3.4, "slope_cm-1_per_GPa": 1.7, "kinetic_energy_and_motion": "In 87%"}, {"frequency_cm-1": 123, "symmetry": "Ag", "allowed_in": "Raman", "gruneisen_parameter": 1.4, "slope_cm-1_per_GPa": 0.8, "kinetic_energy_and_motion": "In 94%"}, {"frequency_cm-1": 130, "symmetry": "B2g", "allowed_in": "Raman", "gruneisen_parameter": 1.1, "slope_cm-1_per_GPa": 0.7, "kinetic_energy_and_motion": "In 95%"}, {"frequency_cm-1": 131, "symmetry": "B3u", "allowed_in": "infrared", "gruneisen_parameter": 1.3, "slope_cm-1_per_GPa": 0.8, "kinetic_energy_and_motion": "In 78%"}, {"frequency_cm-1": 135, "symmetry": "B1g", "allowed_in": "Raman", "gruneisen_parameter": 1.9, "slope_cm-1_per_GPa": 1.2, "kinetic_energy_and_motion": "In 63%, O 37%"}, {"frequency_cm-1": 153, "symmetry": "B1u", "allowed_in": "infrared", "gruneisen_parameter": 1.3, "slope_cm-1_per_GPa": 0.9, "kinetic_energy_and_motion": "In 81%"}, {"frequency_cm-1": 157, "symmetry": "Ag", "allowed_in": "Raman", "gruneisen_parameter": 2.0, "slope_cm-1_per_GPa": 1.5, "kinetic_energy_and_motion": "In 71%, O 29%"}, {"frequency_cm-1": 173, "symmetry": "Au", "allowed_in": "neither Raman nor infrared", "gruneisen_parameter": 1.31, "slope_cm-1_per_GPa": 1.1, "kinetic_energy_and_motion": "O 49%, Cr 29%, In 21%"}, {"frequency_cm-1": 200, "symmetry": "B2g", "allowed_in": "Raman", "gruneisen_parameter": 1.21, "slope_cm-1_per_GPa": 1.1, "kinetic_energy_and_motion": "In 97%"}, {"frequency_cm-1": 203, "symmetry": "B1u", "allowed_in": "infrared", "gruneisen_parameter": 1.32, "slope_cm-1_per_GPa": 1.3, "kinetic_energy_and_motion": "In 42%, O 29%, Cr 29%"}, {"frequency_cm-1": 208, "symmetry": "B2u", "allowed_in": "infrared", "gruneisen_parameter": 0.82, "slope_cm-1_per_GPa": 0.8, "kinetic_energy_and_motion": "Cr 62%, In 19%, O 19%"}, {"frequency_cm-1": 222, "symmetry": "B1g", "allowed_in": "Raman", "gruneisen_parameter": 1.72, "slope_cm-1_per_GPa": 1.8, "kinetic_energy_and_motion": "O 73%, In 27%"}, {"frequency_cm-1": 227, "symmetry": "B3u", "allowed_in": "infrared", "gruneisen_parameter": 1.42, "slope_cm-1_per_GPa": 1.5, "kinetic_energy_and_motion": "In 40%, Cr 36%, O 24%"}, {"frequency_cm-1": 240, "symmetry": "Au", "allowed_in": "neither Raman nor infrared", "gruneisen_parameter": 0.46, "slope_cm-1_per_GPa": 0.5, "kinetic_energy_and_motion": "Cr 76%, O 24%"}, {"frequency_cm-1": 261, "symmetry": "Ag", "allowed_in": "Raman", "gruneisen_parameter": 1.63, "slope_cm-1_per_GPa": 2.0, "kinetic_energy_and_motion": "O 74%, In 26%"}, {"frequency_cm-1": 264, "symmetry": "Au", "allowed_in": "neither Raman nor infrared", "gruneisen_parameter": 0.43, "slope_cm-1_per_GPa": 0.5, "kinetic_energy_and_motion": "O 52%, Cr 47%"}, {"frequency_cm-1": 272, "symmetry": "B3u", "allowed_in": "infrared", "gruneisen_parameter": 1.87, "slope_cm-1_per_GPa": 2.4, "kinetic_energy_and_motion": "Cr 57%, O 39%"}, {"frequency_cm-1": 294, "symmetry": "B3g", "allowed_in": "Raman", "gruneisen_parameter": 0.9, "slope_cm-1_per_GPa": 1.3, "kinetic_energy_and_motion": "O 88%"}, {"frequency_cm-1": 312, "symmetry": "B2u", "allowed_in": "infrared", "gruneisen_parameter": 1.04, "slope_cm-1_per_GPa": 1.5, "kinetic_energy_and_motion": "Cr 62%, O 36%"}, {"frequency_cm-1": 325, "symmetry": "B1u", "allowed_in": "infrared", "gruneisen_parameter": 1.87, "slope_cm-1_per_GPa": 2.9, "kinetic_energy_and_motion": "Cr 95%"}, {"frequency_cm-1": 335, "symmetry": "B3u", "allowed_in": "infrared", "gruneisen_parameter": 1.06, "slope_cm-1_per_GPa": 1.7, "kinetic_energy_and_motion": "O 68%, Cr 28%"}, {"frequency_cm-1": 340, "symmetry": "B2g", "allowed_in": "Raman", "gruneisen_parameter": 0.85, "slope_cm-1_per_GPa": 1.4, "kinetic_energy_and_motion": "O 98%"}, {"frequency_cm-1": 342, "symmetry": "B1u", "allowed_in": "infrared", "gruneisen_parameter": 0.52, "slope_cm-1_per_GPa": 0.8, "kinetic_energy_and_motion": "O 73%, Cr 25%"}, {"frequency_cm-1": 356, "symmetry": "Ag", "allowed_in": "Raman", "gruneisen_parameter": 1.14, "slope_cm-1_per_GPa": 1.9, "kinetic_energy_and_motion": "O 96%"}, {"frequency_cm-1": 369, "symmetry": "Au", "allowed_in": "neither Raman nor infrared", "gruneisen_parameter": 1.2, "slope_cm-1_per_GPa": 2.1, "kinetic_energy_and_motion": "Cr 95%"}, {"frequency_cm-1": 371, "symmetry": "B2u", "allowed_in": "infrared", "gruneisen_parameter": 1.07, "slope_cm-1_per_GPa": 1.9, "kinetic_energy_and_motion": "Cr 84%"}, {"frequency_cm-1": 372, "symmetry": "B3u", "allowed_in": "infrared", "gruneisen_parameter": 1.3, "slope_cm-1_per_GPa": 2.3, "kinetic_energy_and_motion": "Cr 55%, O 29%, In 15%"}, {"frequency_cm-1": 381, "symmetry": "B1u", "allowed_in": "infrared", "gruneisen_parameter": 1.14, "slope_cm-1_per_GPa": 2.1, "kinetic_energy_and_motion": "Cr 58%, O 25%, In 17%"}, {"frequency_cm-1": 408, "symmetry": "B2g", "allowed_in": "Raman", "gruneisen_parameter": 1.1, "slope_cm-1_per_GPa": 2.1, "kinetic_energy_and_motion": "O 98%"}, {"frequency_cm-1": 420, "symmetry": "B3u", "allowed_in": "infrared", "gruneisen_parameter": 1.34, "slope_cm-1_per_GPa": 2.7, "kinetic_energy_and_motion": "O 60%, Cr 38%"}, {"frequency_cm-1": 421, "symmetry": "B1g", "allowed_in": "Raman", "gruneisen_parameter": 1.73, "slope_cm-1_per_GPa": 3.5, "kinetic_energy_and_motion": "O 94%"}, {"frequency_cm-1": 456, "symmetry": "B2u", "allowed_in": "infrared", "gruneisen_parameter": 2.07, "slope_cm-1_per_GPa": 4.5, "kinetic_energy_and_motion": "O 68%, Cr 32%; stretches Cr–O"}, {"frequency_cm-1": 460, "symmetry": "Au", "allowed_in": "neither Raman nor infrared", "gruneisen_parameter": 2.36, "slope_cm-1_per_GPa": 5.2, "kinetic_energy_and_motion": "O 80%, Cr 19%; stretches Cr–O"}, {"frequency_cm-1": 462, "symmetry": "B1u", "allowed_in": "infrared", "gruneisen_parameter": 1.19, "slope_cm-1_per_GPa": 2.6, "kinetic_energy_and_motion": "O 70%, Cr 30%"}, {"frequency_cm-1": 492, "symmetry": "Au", "allowed_in": "neither Raman nor infrared", "gruneisen_parameter": 2.38, "slope_cm-1_per_GPa": 5.6, "kinetic_energy_and_motion": "O 83%, Cr 16%; stretches Cr–O"}, {"frequency_cm-1": 499, "symmetry": "B3g", "allowed_in": "Raman", "gruneisen_parameter": 1.53, "slope_cm-1_per_GPa": 3.6, "kinetic_energy_and_motion": "O 99%"}, {"frequency_cm-1": 503, "symmetry": "Ag", "allowed_in": "Raman", "gruneisen_parameter": 1.54, "slope_cm-1_per_GPa": 3.7, "kinetic_energy_and_motion": "O 96%"}, {"frequency_cm-1": 511, "symmetry": "B2u", "allowed_in": "infrared", "gruneisen_parameter": 2.23, "slope_cm-1_per_GPa": 5.4, "kinetic_energy_and_motion": "O 98%; stretches Cr–O"}, {"frequency_cm-1": 513, "symmetry": "Ag", "allowed_in": "Raman", "gruneisen_parameter": 1.16, "slope_cm-1_per_GPa": 2.9, "kinetic_energy_and_motion": "O 99%"}, {"frequency_cm-1": 516, "symmetry": "B3u", "allowed_in": "infrared", "gruneisen_parameter": 1.65, "slope_cm-1_per_GPa": 4.1, "kinetic_energy_and_motion": "O 78%, Cr 22%; stretches Cr–O"}, {"frequency_cm-1": 522, "symmetry": "B3g", "allowed_in": "Raman", "gruneisen_parameter": 2.24, "slope_cm-1_per_GPa": 5.6, "kinetic_energy_and_motion": "O 100%; stretches Cr–O"}, {"frequency_cm-1": 526, "symmetry": "B1u", "allowed_in": "infrared", "gruneisen_parameter": 1.28, "slope_cm-1_per_GPa": 3.2, "kinetic_energy_and_motion": "O 80%, Cr 19%; stretches Cr–O"}, {"frequency_cm-1": 545, "symmetry": "B2u", "allowed_in": "infrared", "gruneisen_parameter": 2.1, "slope_cm-1_per_GPa": 5.4, "kinetic_energy_and_motion": "O 81%, Cr 19%; stretches Cr–O"}, {"frequency_cm-1": 551, "symmetry": "B2g", "allowed_in": "Raman", "gruneisen_parameter": 1.29, "slope_cm-1_per_GPa": 3.4, "kinetic_energy_and_motion": "O 97%"}, {"frequency_cm-1": 561, "symmetry": "B1u", "allowed_in": "infrared", "gruneisen_parameter": 1.28, "slope_cm-1_per_GPa": 3.4, "kinetic_energy_and_motion": "O 97%"}, {"frequency_cm-1": 562, "symmetry": "B2g", "allowed_in": "Raman", "gruneisen_parameter": 1.15, "slope_cm-1_per_GPa": 3.1, "kinetic_energy_and_motion": "O 100%"}, {"frequency_cm-1": 569, "symmetry": "B1g", "allowed_in": "Raman", "gruneisen_parameter": 1.69, "slope_cm-1_per_GPa": 4.6, "kinetic_energy_and_motion": "O 100%; stretches Cr–O"}, {"frequency_cm-1": 574, "symmetry": "B3u", "allowed_in": "infrared", "gruneisen_parameter": 1.59, "slope_cm-1_per_GPa": 4.3, "kinetic_energy_and_motion": "O 90%; stretches Cr–O"}, {"frequency_cm-1": 580, "symmetry": "Au", "allowed_in": "neither Raman nor infrared", "gruneisen_parameter": 1.7, "slope_cm-1_per_GPa": 4.7, "kinetic_energy_and_motion": "O 90%; stretches Cr–O"}, {"frequency_cm-1": 588, "symmetry": "B3u", "allowed_in": "infrared", "gruneisen_parameter": 1.09, "slope_cm-1_per_GPa": 3.0, "kinetic_energy_and_motion": "O 81%, Cr 18%"}, {"frequency_cm-1": 594, "symmetry": "Ag", "allowed_in": "Raman", "gruneisen_parameter": 1.5, "slope_cm-1_per_GPa": 4.3, "kinetic_energy_and_motion": "O 100%; stretches Cr–O"}, {"frequency_cm-1": 603, "symmetry": "B1u", "allowed_in": "infrared", "gruneisen_parameter": 1.49, "slope_cm-1_per_GPa": 4.3, "kinetic_energy_and_motion": "O 94%; stretches Cr–O"}, {"frequency_cm-1": 609, "symmetry": "B1g", "allowed_in": "Raman", "gruneisen_parameter": 1.87, "slope_cm-1_per_GPa": 5.4, "kinetic_energy_and_motion": "O 97%; stretches Cr–O"}, {"frequency_cm-1": 680, "symmetry": "B3g", "allowed_in": "Raman", "gruneisen_parameter": 1.34, "slope_cm-1_per_GPa": 4.3, "kinetic_energy_and_motion": "O 100%; stretches Cr–O"}, {"frequency_cm-1": 690, "symmetry": "B2g", "allowed_in": "Raman", "gruneisen_parameter": 1.22, "slope_cm-1_per_GPa": 4.0, "kinetic_energy_and_motion": "O 100%; stretches Cr–O"}], "bulk_modulus_GPa": 210, "percent_change_of_axes_for_1_percent_of_volume": {"a": 0.24, "b": 0.46, "c": 0.3}}, "ground_state": {"method": "r²SCAN+U", "program": "dft", "energy_above_hull_meV_per_atom": 39, "magnetic_order": "antiferromagnetic"}, "notes_on_the_results": {"notes": ["Those differ slightly, which adds to the error of any difference between the runs, and can by itself fail a check.", "A separate calculation of its harmonic spectrum, by frozen waves, found no imaginary mode at its own wavevectors."]}, "run_times": {"this_property": ["r²SCAN+U relaxation in a fixed cell, 6 runs (20 atoms, 200 k-points, spin-polarised): from 23 s (1 step) to 96 s (4 steps) on 16 vCPUs, summing to 4.4 min.", "r²SCAN+U finite-difference Γ-point phonons with their ground state, 2 runs (20 atoms, 72 k-points, spin-polarised): 6.1 to 12 min each on 16 vCPUs.", "r²SCAN+U finite-difference Γ-point phonons with their ground state (20 atoms, 72 k-points, spin-polarised): 10 min on 16 vCPUs (AMD EPYC).", "Together these used 8.6 vCPU-hours."]}}